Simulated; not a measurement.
{"formula": "Ti2WFe", "space_group": "P4/mmm", "property": "altermagnetism and spin splitting", "method": {"name": "r²SCAN", "program": "dft", "known_error": "Its classing of a given order agreed with a second analysis for all 137 antiferromagnets in our tests, so it is as sure as the calculated order and structure."}, "notes": ["The values leave out spin–orbit coupling.", "The remaining notes are on the crystal's structure and ground state.", "r²SCAN puts the magnetic metals Cr, Fe and Co too low in energy beside many of their compounds, so one that has been made can seem unstable, most of all where that element is among its competing phases.", "r²SCAN can give a metal moments that are too large, or that the real one lacks, and can choose the wrong order."], "values": {"is_altermagnet": false, "largest_spin_moment_within_a_sphere_μB": 2.07}, "structure": {"cell": {"a": 3.084, "c": 6.216}, "sites": [["Ti", "2g", 0, 0, 0.2621], ["W", "1c", 0.5, 0.5, 0], ["Fe", "1d", 0.5, 0.5, 0.5]], "relaxed_in": "r²SCAN", "starting_structure": "a calculated one from the Alexandria database"}, "ground_state": {"method": "r²SCAN", "program": "dft", "energy_above_hull_meV_per_atom": 121, "magnetic_order": "antiferromagnetic"}, "notes_on_the_results": {"notes": ["In the calculated order, spins are parallel out to 6.17 Å, and opposed in all of the Fe–Fe pairs at 6.22 Å and in none at 6.90 Å. The real crystal's pattern can be another.", "It isn't an altermagnet, since a translation takes one spin's atoms to the other's, which makes the two spins' bands the same at every k-point. None of the orders that were searched is one."]}}